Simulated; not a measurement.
{"formula": "BaSrLaWO6", "space_group": "P-1", "property": "relaxed structure and formation energy", "method": {"name": "r²SCAN+U (U = 3 eV on W)", "program": "dft", "known_error": "On oxides and halides with a U in our tests, it missed measured formation enthalpies by 0.03 eV per atom and volumes by 1% on average. Its competing phases and elements may have used any of our builds. Put on one zero, their energies agreed within 0.13 meV per atom in nine of ten, but about one magnetic run in fifty ended in another state."}, "notes": ["A learned potential took the relaxation's first steps, and DFT finished it. No distortion of lower symmetry was looked for, except any that an order of spins or orbitals brings, so the crystal may be unstable against one.", "The values with spin–orbit coupling rest on a further run, with no atom moved and the spins started along c. All the others leave it out.", "The hull is built from a list of measured and predicted phases of these elements, in the same method. Most of those were relaxed by a learned potential and then loosely by DFT, which in a few left the potential's cell as it was.", "The energies of the metals with a U, and of O₂, F₂ and Cl₂, each have a shift that is fitted to measured formation enthalpies.", "A label such as La1 counts that element's sites, in the structure's order.", "The formation energy isn't corrected for spin–orbit coupling.", "The gap in r²SCAN+U may be too narrow, but a U on Mo or W can also open a gap in a crystal that is really a metal.", "The magnetic orders were compared without spin–orbit coupling, which is strong on W, and can change which is lowest.", "r²SCAN+U can choose the wrong magnetic order, or give one to a crystal that really has none.", "A U can give moments to a compound with one d electron that really has none, as it does the metal SrVO₃, and VO₂, whose ions really pair."], "caution": "Some of these results are doubtful; see the notes after them.", "structure": {"cell": {"a": 5.998, "b": 6.035, "c": 8.593, "alpha": 90.15, "beta": 89.69, "gamma": 89.9}, "sites": [["Ba", "2i", 0.0035, 0.528, 0.7523], ["Sr", "2i", 0.4968, 0.0356, 0.7474], ["La", "1a", 0, 0, 0], ["La", "1h", 0.5, 0.5, 0.5], ["W", "1b", 0, 0, 0.5], ["W", "1e", 0.5, 0.5, 0], ["O", "2i", 0.0833, 0.0021, 0.2705], ["O", "2i", 0.1787, 0.2607, 0.5322], ["O", "2i", 0.2283, 0.3102, 0.9703], ["O", "2i", 0.2748, 0.8159, 0.5455], ["O", "2i", 0.3284, 0.7641, 0.9533], ["O", "2i", 0.4399, 0.5431, 0.2298]], "relaxed_in": "r²SCAN+U (U = 3 eV on W)", "before_relaxation": {"source": "a calculated one from the Materials Project", "space_group": "P-1", "cell": {"a": 6.076, "b": 6.121, "c": 8.593, "alpha": 90.27, "beta": 90.87, "gamma": 90.24}, "sites": [["Ba", "2i", 0.0097, 0.5357, 0.7482], ["Sr", "2i", 0.4905, 0.0416, 0.7529], ["La", "1a", 0, 0, 0], ["La", "1h", 0.5, 0.5, 0.5], ["W", "1b", 0, 0, 0.5], ["W", "1e", 0.5, 0.5, 0], ["O", "2i", 0.0892, 0.0058, 0.2749], ["O", "2i", 0.1952, 0.2655, 0.546], ["O", "2i", 0.2363, 0.3079, 0.9655], ["O", "2i", 0.2684, 0.8132, 0.5442], ["O", "2i", 0.3142, 0.7754, 0.9543], ["O", "2i", 0.4261, 0.5258, 0.2265]]}}, "values": {"formation_energy_eV_per_atom": -3.043, "energy_above_hull_meV_per_atom": 78, "band_gap_eV": 1.27, "gap_is_direct": false, "least_direct_gap_eV": 1.38, "density_g_per_cm3": 6.87, "volume_Å3_per_atom": 15.55, "magnetic_order": "ferromagnetic", "kind_of_order_is_decided_in_this_method": false, "net_moment_μB_per_formula_unit": 1.0, "band_gap_with_spin_orbit_eV": 1.26, "dimensions_of_bonding": 3, "is_polar": false, "nearest_neighbours_Å": {"W–O": 1.93, "La–O": 2.33, "Sr–O": 2.53, "Ba–O": 2.66}, "neighbours": {"Ba": "9 O at 2.66 to 3.25 Å [1 more O at 3.37 Å]", "Sr": "8 O (4 at 2.53 to 2.61 and 4 at 2.99 to 3.03 Å) [3 more O at 3.49 to 3.56 Å]", "La1 and La2": "6 O at 2.33 to 2.46 Å [LaO₆ octahedron, angles 87 to 93°]", "W1 and W2": "6 O at 1.93 to 2.03 Å [WO₆ octahedron, angles 87 to 93°]", "O1": "1 W at 2.03 Å, 1 La at 2.38 Å, 1 Sr at 2.53 Å and 2 Ba at 2.89 and 3.25 Å", "O2 and O3": "1 W at 1.93 to 2.01 Å, 1 La at 2.33 to 2.43 Å, 2 Ba at 2.66 to 2.97 Å and 1 Sr at 2.99 Å", "O4 and O5": "1 W at 1.94 to 2.03 Å, 1 La at 2.37 to 2.46 Å, 2 Sr (1 at 2.56 to 2.61 and 1 at 3.00 to 3.03 Å) and 1 Ba at 2.97 Å", "O6": "1 W at 2.02 Å, 1 La at 2.37 Å, 1 Sr at 2.58 Å and 1 Ba at 2.70 Å"}, "shortest_distances_of_other_pairs_Å": {"Sr–La": 3.52, "Sr–W": 3.54, "Ba–La": 3.55, "Ba–W": 3.58}, "lowest_mixture_of_other_formulas": [{"formula": "Ba2SrWO6", "space_group": "C2/m", "share_of_atoms": 0.5, "formation_energy_eV_per_atom": -2.991, "structure_is_from": "the Materials Project"}, {"formula": "SrLa2WO7", "space_group": "P2_1/c", "share_of_atoms": 0.275, "formation_energy_eV_per_atom": -3.29, "structure_is_from": "the Materials Project"}, {"formula": "La2O3", "space_group": "P-3m1", "share_of_atoms": 0.125, "formation_energy_eV_per_atom": -3.771, "structure_is_from": "the Materials Project"}, {"formula": "Sr3WO6", "space_group": "Cc", "share_of_atoms": 0.083, "formation_energy_eV_per_atom": -2.989, "structure_is_from": "the Materials Project"}, {"formula": "W", "share_of_atoms": 0.017}], "energy_above_that_mixture_meV_per_atom": 78}, "notes_on_the_results": {"notes": ["Another state ties with parallel spins, which are shown by convention.", "The lowest orders that were compared lie within 1 meV per magnetic atom of each other, so in this method the crystal would order only below about 10 K, if at all, unless other pairs of spins couple more strongly.", "Through its 9 O, Ba shares faces with 1 La and 1 W, edges with 2 Ba, 3 Sr, 3 La and 3 W, and corners with 2 Ba and 5 Sr. Through its 8 O, Sr shares faces with 1 La and 1 W, edges with 3 Ba, 2 Sr, 2 La and 2 W, and corners with 5 Ba, 1 La and 1 W. Through its 6 O, La1 shares faces with 2 Ba, edges with 2 Ba and 4 Sr, and corners with 6 W. Through its 6 O, La2 shares faces with 2 Sr, edges with 4 Ba, and corners with 2 Sr and 6 W. Through its 6 O, W1 shares faces with 2 Ba, edges with 2 Ba and 4 Sr, and corners with 6 La. Through its 6 O, W2 shares faces with 2 Sr, edges with 4 Ba, and corners with 2 Sr and 6 La.", "The formation energy is relative to bcc Ba, fcc Sr (ferromagnetic in r²SCAN, unlike the real metal; the moments lower that metal by about 8 meV per Sr atom), double hcp La, W's fitted energy and O₂'s fitted energy.", "Another structure of this formula, one from the Materials Project in space group P222, lies 9 meV per atom above the crystal.", "The lowest calculated mixture of competing phases rests on the fitted energy of W, with which that metal's compounds are usually off by 0.1 eV for each of its atoms, and seldom by over 0.3. Alloys and other metal-rich compounds of W are left out in r²SCAN+U, and one of them might lower the mixture.", "The magnetic order is undecided, since the lowest states are too close to rank with confidence.", "The gap depends on the order: in r²SCAN+U and on the same k-points, another state, with opposed spins and no net moment, has a gap that is 0.19 eV wider.", "Occupations of the d shells' natural orbitals, out of 1 for each spin, with U = 3 eV on W: W1, majority 0.96, 0.39, 0.36, 0.30, 0.29 and minority 0.37, 0.36, 0.26 × 2, 0.21; W2, majority 0.96, 0.39, 0.36, 0.30, 0.29 and minority 0.37, 0.36, 0.27, 0.26, 0.21.", "The electrons with a U may settle in several states, and this is the lowest that a search found in this cell.", "The band gap is indirect, from the zone-boundary point k = (0, 0.5, −0.5) to Γ. Both edges of the gap belong to the majority spin. The least direct gap within one spin lies at the zone-boundary point k = (0, 0, 0.5). Here k is in the reciprocal axes of the conventional cell."]}, "run_times": {"relaxation_and_ground_state": ["The learned potential PET-MAD, first guess at the structure, which DFT may not use (20 atoms): 17 s on 4 vCPUs (AMD EPYC).", "r²SCAN+U single point, 2 runs (20 atoms, spin-polarised): 14 s (18 k-points, light settings) and 60 s (36 k-points) on 4 vCPUs.", "r²SCAN+U single point, 2 runs (20 atoms, spin-polarised): 22 s (120 k-points) and 24 s (36 k-points) on 16 vCPUs.", "r²SCAN+U search for the lowest filling of the orbitals, 2 runs (20 atoms, 8 k-points, spin-polarised, light settings): 26 s to 7.4 min each on 4 vCPUs.", "r²SCAN+U relaxation (20 atoms, 64 k-points, spin-polarised, 16 steps): 2.1 min on 16 vCPUs (AMD EPYC).", "r²SCAN+U single point, 2 runs (20 atoms, light settings): 17 s (36 k-points) and 21 s (18 k-points, spin-polarised) on 4 vCPUs (AMD EPYC).", "r²SCAN+U single point, 17 runs (spin-polarised): from 9 s (20 atoms, 36 k-points, light settings) to 72 s (40 atoms, 72 k-points) on 16 vCPUs (AMD EPYC), summing to 7.4 min.", "r²SCAN+U single point with band energies, 4 runs (20 atoms, spin-polarised): from 13 s (24 k-points, bands at 19 k-points) to 51 s (144 k-points, bands at 140 k-points) on 16 vCPUs (AMD EPYC), summing to 2.2 min.", "r²SCAN+U+SOC single point with band energies (20 atoms, 24 k-points, bands at 19 k-points): 42 s on 16 vCPUs (AMD EPYC).", "Together these used 4.2 vCPU-hours."]}}